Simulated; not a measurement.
{"conductor": "NbAs (TaAs type)", "space_group": "I4_1md (109)", "shape": "a free-standing (001) film whose faces are the two unlike sides of one cut, with the upper ending in Nb", "atoms_in_the_bare_cut's_repeat": "Nb4As4", "nominal_thickness_nm_at_r²SCAN's_lattice": 1.18, "series": ["The (001) films of NbAs (TaAs type) whose faces are the two unlike sides of one cut, with the upper ending in Nb", "Conductors' bare films of about 1.15 nm in thickness"], "about": "The ballistic conductance counts the channels that are open along the current, with the atoms at rest. It's the most that this perfect periodic structure could pass, with ideal contacts, and isn't a resistivity: a real line conducts far less once it's longer than a mean free path, and roughness can scatter its surface's states most.", "method": "Plane-wave PAW DFT in VASP, in r²SCAN, PBEsol and RPBE, at 450 eV, with the datasets As and Nb_pv, about 15 Å of vacuum and no dipole correction. The structure is r²SCAN's, and in PBEsol and RPBE it's scaled evenly to that method's own bulk volume, without being relaxed again. The self-consistent run, which gives the work function, has a Gaussian smearing of 0.06 eV, and k-points that span 60 Å or more. In its fixed potential we took the bands and their slopes at 868 k-points in r²SCAN, on a mesh that is 2 times as fine near the Fermi level. Our own script then continued each level linearly across its cell of that mesh, found the chemical potential at 300 K, and averaged the number of open channels over the electrons' energies. The bulk's values are calculated likewise, along the same direction, with our tests' finer mesh and shorter step, which may still leave them a few per cent too high. The nominal thickness is that of a layer that holds the conductor's atoms at the bulk's mean volume for an atom. The excess energy is at 0 K, over as much of the bulk crystal as its atoms make. 1 fΩ m² is 10⁻¹⁵ Ω m², and one quantum is 77.5 µS.", "structure_found_by": "It's a flat cut through the crystal. It keeps r²SCAN's bulk lattice along its plane, in the shortest repeat. PBEsol relaxed all its atoms, both as cut and from a shaken start with no symmetry. The shaken one ended no lower, to within 5 meV, so r²SCAN then relaxed the other. Longer repeats and other packings weren't searched, so it needn't be the lowest form, and a real film might reconstruct or break up. r²SCAN's relaxation has 0.1 eV of smearing, and k-points that span 40 Å or more. With those it also tried a start with parallel moments and one with mixed signs. The cell is 0.191 eV lower with moments, so it was relaxed again with them, and the other methods start from those. Each method's final run also started from larger moments, whose state is taken, with no further relaxation, if it's over 3 meV lower. Another magnetic order may be lower still.", "tests": "Our sums gave free electrons' exact conductance within 1% in one, two and three dimensions, but they can miscount at a node or a small gap, usually upwards, unless the mesh there is very fine. Several metals' bulk conductances are within about 1% of those that a second code, our DFT code, gave by another method, and CoSi's and CuAl2's within 3%. A finer mesh moved most tested bulks' by at most about 1%. In seven films, of Cu, Ru, Mo, NiAl, MoP, CoSi and NbAs, a cutoff of 600 eV, 5 Å more vacuum, denser k-points or a finer mesh for the bands moved r²SCAN's conductance by at most 1.1%, its excess energy by 0.4% and its work function by 0.03 eV (0.7%). ", "lab_check": "The conductance hasn't been checked against measurements. The work functions missed our check, on 24 clean faces of ten elements, in films of 1.5 nm or more, against Derry, Kern and Worth's recommended values (as arXiv:1902.07811 quotes them). On average r²SCAN's were 0.28 eV (5.9%) off, PBEsol's 0.20 eV (4.2%) and RPBE's 0.41 eV (8.7%), mostly too low, where our mark was 5%. Their changes between faces were 38 to 43% off, against a mark of 35%, though about 89% had the right sign.", "doubts": ["Some of these results are doubtful; see the notes after them."], "results": {"r²SCAN": {"ballistic_conductance_along": {"[010]": {"in_quanta_of_2e2_over_h_per_nm_of_width": 3.81, "per_area_of_the_cross_section_per_fOhm_m2": 0.25, "the_bulk's_per_fOhm_m2": 0.0468, "over_the_bulk's": 5.35, "quanta_with_the_chemical_potential_shifted_by_eV": {"-0.2": 4.78, "-0.1": 4.29, "+0.1": 3.5, "+0.2": 3.62}, "percent_in_the_up_spin": 53, "conductivity_over_the_bulk's_if_all_states_had_one_lifetime": 4.26}, "[100]": {"in_quanta_of_2e2_over_h_per_nm_of_width": 4.36, "per_area_of_the_cross_section_per_fOhm_m2": 0.287, "the_bulk's_per_fOhm_m2": 0.0468, "over_the_bulk's": 6.12, "quanta_with_the_chemical_potential_shifted_by_eV": {"-0.2": 5.89, "-0.1": 5.41, "+0.1": 4.07, "+0.2": 4.28}, "percent_in_the_up_spin": 51, "conductivity_over_the_bulk's_if_all_states_had_one_lifetime": 5.02}}, "density_of_states_at_the_chemical_potential_per_eV_and_atom_of_the_conductor": 0.293, "the_bulk's_density_of_states": 0.0445, "mean_of_the_two_faces'_work_functions_eV": 4.44, "excess_energy_eV_per_atom": 0.369, "excess_energy_per_nominal_surface_J_m2": 1.96, "moments_in_the_atoms'_spheres_muB": {"least": -0.05, "most": 1.23, "sum": 1.24}}, "PBEsol": {"lengths_scaled_by": 0.9915, "ballistic_conductance_along": {"[010]": {"in_quanta_of_2e2_over_h_per_nm_of_width": 5.51, "per_area_of_the_cross_section_per_fOhm_m2": 0.366, "the_bulk's_per_fOhm_m2": 0.0501, "over_the_bulk's": 7.3, "quanta_with_the_chemical_potential_shifted_by_eV": {"-0.2": 7.18, "-0.1": 6.3, "+0.1": 4.91, "+0.2": 3.83}, "percent_in_the_up_spin": 51, "conductivity_over_the_bulk's_if_all_states_had_one_lifetime": 4.7}, "[100]": {"in_quanta_of_2e2_over_h_per_nm_of_width": 6.17, "per_area_of_the_cross_section_per_fOhm_m2": 0.409, "the_bulk's_per_fOhm_m2": 0.0501, "over_the_bulk's": 8.17, "quanta_with_the_chemical_potential_shifted_by_eV": {"-0.2": 7.7, "-0.1": 6.91, "+0.1": 5.32, "+0.2": 4.68}, "percent_in_the_up_spin": 53, "conductivity_over_the_bulk's_if_all_states_had_one_lifetime": 4.72}}, "density_of_states_at_the_chemical_potential_per_eV_and_atom_of_the_conductor": 0.63, "the_bulk's_density_of_states": 0.0483, "mean_of_the_two_faces'_work_functions_eV": 4.47, "excess_energy_eV_per_atom": 0.405, "excess_energy_per_nominal_surface_J_m2": 2.19, "moments_in_the_atoms'_spheres_muB": {"least": -0.02, "most": 0.82, "sum": 0.86}}, "RPBE": {"lengths_scaled_by": 1.0074, "ballistic_conductance_along": {"[010]": {"in_quanta_of_2e2_over_h_per_nm_of_width": 4.24, "per_area_of_the_cross_section_per_fOhm_m2": 0.277, "the_bulk's_per_fOhm_m2": 0.0495, "over_the_bulk's": 5.59, "quanta_with_the_chemical_potential_shifted_by_eV": {"-0.2": 6.3, "-0.1": 5.05, "+0.1": 4.2, "+0.2": 3.62}, "percent_in_the_up_spin": 53, "conductivity_over_the_bulk's_if_all_states_had_one_lifetime": 4.1}, "[100]": {"in_quanta_of_2e2_over_h_per_nm_of_width": 4.77, "per_area_of_the_cross_section_per_fOhm_m2": 0.311, "the_bulk's_per_fOhm_m2": 0.0495, "over_the_bulk's": 6.29, "quanta_with_the_chemical_potential_shifted_by_eV": {"-0.2": 6.75, "-0.1": 6.06, "+0.1": 4.45, "+0.2": 4.58}, "percent_in_the_up_spin": 51, "conductivity_over_the_bulk's_if_all_states_had_one_lifetime": 4.34}}, "density_of_states_at_the_chemical_potential_per_eV_and_atom_of_the_conductor": 0.426, "the_bulk's_density_of_states": 0.0529, "mean_of_the_two_faces'_work_functions_eV": 4.26, "excess_energy_eV_per_atom": 0.326, "excess_energy_per_nominal_surface_J_m2": 1.71, "moments_in_the_atoms'_spheres_muB": {"least": -0.03, "most": 1.05, "sum": 1.08}}, "PBEsol+SOC": {"no_result": "It's magnetic in PBEsol, and we added spin–orbit coupling only where there are no moments."}}, "agreement_on_the_conductance_per_area": {"[010]": {"range_across_methods_as_percent_of_their_mean": 39, "it_is": "above the bulk's in every method"}, "[100]": {"range_across_methods_as_percent_of_their_mean": 36, "it_is": "above the bulk's in every method"}}, "inside_the_film": {"about": "In r²SCAN. The shares of the conductance along [010] weigh each state by its projections on the atoms' spheres, which favour d orbitals.", "layers": 8, "spacings_of_the_top_layers_in_the_bulk_and_here_A": [[0.968, 0.762], [1.978, 2.009], [0.968, 0.988]], "percent_of_the_conductance_by_layer_from_the_top": [["Nb", 31.9], ["As", 2.5], ["Nb", 17.1], ["As", 2.1], ["Nb", 14.7], ["As", 2.5], ["Nb", 15.6], ["As", 13.7]]}, "structure_in_r²SCAN": {"repeat_A": [[3.4692, 0.0, 0.0], [0.0, 3.4692, 0.0]], "currents'_directions": {"[010]": [1.0, 0.0, 0.0], "[100]": [0.0, -1.0, 0.0]}, "atoms_A": [["As", 0.0, 1.735, 7.465], ["Nb", 1.735, 0.0, 8.468], ["As", 0.0, 0.0, 10.446], ["Nb", 1.735, 1.735, 11.437], ["As", 1.735, 0.0, 13.41], ["Nb", 0.0, 1.735, 14.398], ["As", 1.735, 1.735, 16.407], ["Nb", 0.0, 0.0, 17.169]], "their_moments_muB": [0.0, 0.01, 0.0, 0.06, 0.0, 0.0, -0.05, 1.22]}, "notes_on_the_results": {"doubts": ["It has moments in r²SCAN, unlike the bulk in these runs. r²SCAN tends to overestimate a metal's moments, so they may be too large or spurious."]}, "run_times": ["r²SCAN relaxation of a bulk crystal, in VASP, 2 runs (4 atoms): 49 to 277 s each on 16 vCPUs (AMD EPYC).", "r²SCAN bands of a bulk crystal, in VASP (4 atoms): 8,225 s on 32 vCPUs (AMD EPYC).", "PBEsol relaxation of a bulk crystal, in VASP, 2 runs (4 atoms): 22 to 97 s each on 16 vCPUs (AMD EPYC, Intel Xeon).", "PBEsol bands of a bulk crystal, in VASP (4 atoms): 2,937 s on 32 vCPUs (AMD EPYC).", "RPBE relaxation of a bulk crystal, in VASP, 2 runs (4 atoms): 27 to 112 s each on 16 vCPUs (AMD EPYC, Intel Xeon).", "RPBE bands of a bulk crystal, in VASP (4 atoms): 5,113 s on 32 vCPUs (AMD EPYC).", "PBEsol bands with spin–orbit coupling of a bulk crystal, in VASP (4 atoms): 16,429 s on 32 vCPUs (AMD EPYC).", "PBEsol relaxation of a film, in VASP, 2 runs (8 atoms): 177 to 327 s each on 16 vCPUs (AMD EPYC).", "r²SCAN relaxation of a film, in VASP, 2 runs (8 atoms): 535 to 660 s each on 16 vCPUs (AMD EPYC).", "r²SCAN single point of a film, in VASP, 3 runs (8 atoms): 440 to 1,028 s each on 16 vCPUs (AMD EPYC, Intel Xeon).", "r²SCAN bands of a film, in VASP (8 atoms): 6,274 s on 16 vCPUs (AMD EPYC).", "r²SCAN single point of a bulk crystal, in VASP (4 atoms): 92 s on 16 vCPUs (AMD EPYC).", "PBEsol bands of a film, in VASP (8 atoms): 941 s on 16 vCPUs (AMD EPYC).", "PBEsol single point of a film, in VASP (8 atoms): 232 s on 16 vCPUs (Intel Xeon).", "PBEsol single point of a bulk crystal, in VASP (4 atoms): 50 s on 16 vCPUs (AMD EPYC).", "RPBE bands of a film, in VASP (8 atoms): 2,038 s on 16 vCPUs (AMD EPYC).", "RPBE single point of a film, in VASP (8 atoms): 423 s on 16 vCPUs (AMD EPYC).", "RPBE single point of a bulk crystal, in VASP (4 atoms): 41 s on 16 vCPUs (AMD EPYC)."]}